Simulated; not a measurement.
{"material": "amorphous SiO₂/largely crystalline HfO₂ with an oxide layer of Y, at 3.6×10¹⁴ cations/cm²", "family": "thinner and thicker dipole layers between amorphous silica and largely crystalline hafnia", "design": {"dopant": "Y", "codopant": null, "share": 50, "cations": 4}, "added_cations_1e14_per_cm2": {"Y": 3.63}, "method": "Learned potentials made this structure. NEP89 quenched the two films, and PET-MAD relaxed them, and then, with every mass set to 25 u, melted the middle of the stack at 5000 K, held it at 3200 K for 4.5 ps, cooled it to 1400 K in 9 ps and then to 100 K, and relaxed it. r²SCAN at 500 eV (PAW, Γ point, dipole correction) then relaxed it for up to 12 steps, towards 0.12 eV/Å. Atoms tagged 0 stayed where the potentials put them, and those tagged 2 moved as one body. The undoped stacks' and crystalline oxides' values were calculated beforehand in the DFT code, with the same PAW files. A threshold shift is the vacuum step of a blank, which is the same stack with a layer of HfO₂, less this stack's. The blank's layer has as many cations as this one. What HSE06 adds to the blank is taken from a blank with eight. No cell was tested for whether bonds still join the silica to the hafnia.", "check_against_measurements": "At this dose the method failed its check. With La, Al and Y, mean shifts from the blank were 0.165 V off, where predicting no shift gives 0.166, though the three came out in the measured order. From the stack with no layer, which wasn't the check's zero, they were 0.05 V off. The measured values were interpolated or scaled from other doses, and the other elements and quantities are unchecked at this one. Measured with Y alone, in other stacks: −0.14 V for 0.1 nm of its oxide, and −0.22 V for 0.7 nm (Zheng et al., IEEE Transactions on Electron Devices, 2022).", "limits": "There is no silicon channel, gate metal or fixed charge, and the layer was put at the interface by hand. The potentials have no explicit long-range electrostatics. PET-MAD's energies favour large dipoles more than r²SCAN's do, so it probably exaggerates differences between layers. The slab's free faces can set its gap. The melt's height is fixed by an assumed volume for each oxide, which the added thickness mostly repeats.", "note": "This is one small glass. Its step scatters from glass to glass by 0.6 to 1.2 V, depending on the layer, so only the mean of many is a prediction. A state's shares are as the DFT code divides it among the atoms, and another division would give other shares.", "zero_of_the_shifts": "The blank only adds HfO₂ to HfO₂, which should shift nothing, yet its vacuum step lies 0.21 ± 0.05 V from that of the stack with no layer, for an unknown cause. So the zero of these shifts is unsure by about that much, and those from the blank were mostly more negative than the measured ones. This layer's mean shift is negative from the blank and positive from the stack with no layer, so the calculation doesn't show which way it moves a threshold.", "threshold_shift_of_all_cells_V": {"mean": -0.165, "standard_error": 0.071, "cells": 128, "mean_from_the_stack_with_no_layer": 0.048}, "r2SCAN": {"vacuum_step_hafnia_less_silica_eV": -1.948, "slab_gap_eV": 3.961, "highest_filled_state_shares": {"O": 0.94, "Si": 0.02, "Hf": 0.01, "Y": 0.04}, "lowest_empty_state_shares": {"O": 0.42, "Si": 0.0, "Hf": 0.58, "Y": 0.01}, "threshold_shift_V": -0.132, "largest_force_left_eV_per_angstrom": 0.09, "dopants": {"Y": {"effective_coordination_number": 5.17, "oxygen_bond_angstrom": 2.278, "share_of_its_oxygens_on_Si": 0.56, "share_of_its_oxygens_on_Hf": 0.67}}, "Si_O_Si_bridges": 39, "oxygens_on_one_Si": 19, "O_O_bonds": 0}, "structure_from_the_learned_potentials": {"cell_angstrom": [10.5, 10.5, 28.0], "elements": "O O O O O Si O Si O O O O Si O Si O Si O Si O O O O Si O Si Si Si O Si O O O Si O Si Si O Si Si O O Si O O Si O Si O O O O O O O Si Si O O O O Si O O O O O O Si O O Si O Hf O O O O Hf Hf O O Hf O O Hf O O Hf O Hf O O O O O Hf O Hf O O O O O O O Hf O O O Hf Hf Hf O O Hf O Hf Hf O O O Hf Hf Hf O O O O O O Hf Hf Hf O O Hf O O O O O O Hf O O O Y Y O Y O Y O", "tags": "0001011101010110011000000001011011100000001011011100110001011111101111011222212112112211212122221211222212212112211212122211112221121112111112121111111111", "positions_angstrom": [[1.98, 3.914, 8.012], [7.871, 2.614, 8.13], [5.545, 5.747, 6.634], [5.245, 8.41, 10.562], [4.013, 0.08, 6.054], [3.452, 3.288, 19.041], [3.468, 3.752, 10.715], [3.152, 3.965, 12.292], [9.98, 6.447, 5.252], [0.034, 2.887, 11.907], [4.756, 4.007, 8.401], [0.766, 3.511, 14.418], [0.583, 4.335, 8.741], [7.36, 9.611, 9.825], [3.8, 7.535, 10.437], [0.914, 9.46, 8.991], [7.845, 2.907, 6.515], [2.554, 2.512, 12.792], [2.426, 9.918, 9.4], [8.814, 4.104, 5.993], [8.344, 1.584, 5.679], [6.611, 7.559, 8.311], [1.002, 4.284, 5.598], [5.262, 9.753, 6.67], [1.362, 9.98, 6.477], [8.335, 0.04, 6.202], [10.143, 5.045, 6.092], [0.964, 2.489, 13.141], [5.351, 8.254, 6.046], [9.797, 7.685, 15.48], [2.124, 5.94, 15.354], [2.798, 0.661, 8.305], [2.068, 5.09, 12.616], [8.114, 10.425, 11.036], [6.289, 2.427, 12.917], [9.176, 7.733, 5.89], [5.084, 4.227, 6.832], [10.095, 8.07, 7.187], [2.203, 3.553, 6.424], [0.196, 9.522, 7.542], [6.27, 3.27, 6.264], [4.989, 9.603, 8.257], [6.834, 1.067, 13.584], [9.394, 0.018, 7.457], [8.468, 1.356, 10.353], [4.675, 4.533, 9.958], [2.123, 1.965, 6.119], [6.036, 4.033, 12.67], [9.402, 9.798, 11.723], [5.944, 4.343, 11.018], [6.756, 10.362, 6.541], [8.835, 9.25, 5.273], [4.232, 6.09, 9.872], [3.191, 7.726, 11.895], [10.26, 2.956, 8.914], [2.582, 0.539, 6.706], [6.294, 7.138, 6.763], [3.034, 8.369, 9.279], [7.734, 7.048, 6.082], [7.007, 4.784, 13.698], [8.611, 3.931, 10.509], [9.97, 4.347, 11.313], [9.754, 5.334, 12.536], [4.488, 4.304, 13.14], [2.68, 10.432, 10.895], [10.331, 5.324, 7.695], [5.713, 0.318, 14.551], [0.563, 4.957, 10.234], [8.764, 2.662, 9.474], [8.158, 1.188, 14.507], [3.7, 4.014, 6.015], [6.092, 8.816, 9.226], [10.44, 1.524, 16.866], [1.759, 7.339, 21.22], [5.257, 0.656, 22.748], [0.009, 0.969, 20.922], [5.256, 3.463, 22.686], [4.455, 9.134, 16.258], [8.76, 2.088, 21.215], [6.29, 8.384, 15.225], [8.978, 10.135, 18.302], [1.757, 0.656, 22.743], [5.077, 0.532, 16.63], [0.755, 1.151, 14.033], [5.261, 8.716, 22.694], [5.26, 7.34, 21.225], [5.384, 7.484, 19.003], [3.388, 1.55, 16.371], [3.51, 10.004, 22.32], [0.08, 5.239, 18.547], [0.011, 10.006, 22.318], [4.933, 2.559, 18.97], [3.509, 0.97, 20.928], [8.76, 5.903, 22.745], [5.254, 5.902, 22.748], [7.013, 8.748, 20.743], [4.904, 6.058, 17.714], [0.009, 6.222, 20.926], [1.533, 2.143, 15.881], [3.237, 7.19, 17.246], [1.758, 5.902, 22.741], [3.509, 6.223, 20.925], [1.755, 3.463, 22.681], [7.008, 6.224, 20.933], [5.149, 8.209, 13.698], [3.502, 3.492, 20.731], [0.006, 4.752, 22.31], [8.787, 2.262, 19.191], [0.009, 8.743, 20.74], [1.324, 3.811, 16.892], [10.381, 3.348, 18.366], [3.505, 4.753, 22.312], [5.258, 2.088, 21.219], [0.226, 7.73, 16.918], [9.912, 5.873, 15.631], [7.01, 10.006, 22.324], [5.144, 10.119, 18.53], [1.758, 2.088, 21.212], [7.261, 9.11, 18.693], [1.762, 8.714, 22.689], [8.758, 3.464, 22.684], [0.004, 3.494, 20.727], [0.668, 5.549, 13.958], [1.438, 5.946, 17.299], [0.131, 8.84, 18.632], [6.845, 1.579, 17.056], [7.007, 3.497, 20.733], [7.009, 0.973, 20.934], [8.761, 8.715, 22.697], [1.816, 9.893, 18.275], [2.545, 9.498, 13.857], [7.007, 4.753, 22.317], [7.123, 3.045, 18.368], [3.464, 8.849, 18.497], [8.646, 7.73, 19.058], [8.764, 0.657, 22.745], [8.756, 0.493, 16.308], [1.683, 7.454, 19.13], [8.657, 3.72, 17.191], [3.42, 4.712, 18.26], [9.684, 9.452, 15.405], [3.518, 8.746, 20.738], [7.091, 9.586, 16.688], [8.76, 7.342, 21.226], [8.14, 7.47, 15.25], [6.346, 4.715, 17.592], [5.695, 6.642, 15.977], [4.118, 9.737, 12.392], [3.259, 7.734, 14.769], [6.954, 0.081, 12.255], [7.748, 5.213, 15.666], [0.296, 7.626, 14.127], [0.442, 9.633, 13.215], [2.005, 2.52, 19.068]]}, "structure_after_r2SCAN": {"cell_angstrom": [10.5, 10.5, 28.0], "elements": "O O O O O Si O Si O O O O Si O Si O Si O Si O O O O Si O Si Si Si O Si O O O Si O Si Si O Si Si O O Si O O Si O Si O O O O O O O Si Si O O O O Si O O O O O O Si O O Si O Hf O O O O Hf Hf O O Hf O O Hf O O Hf O Hf O O O O O Hf O Hf O O O O O O O Hf O O O Hf Hf Hf O O Hf O Hf Hf O O O Hf Hf Hf O O O O O O Hf Hf Hf O O Hf O O O O O O Hf O O O Y Y O Y O Y O", "tags": "0001011101010110011000000001011011100000001011011100110001011111101111011222212112112211212122221211222212212112211212122211112221121112111112121111111111", "positions_angstrom": [[1.98, 3.914, 8.012], [7.871, 2.614, 8.13], [5.545, 5.747, 6.634], [5.234, 8.424, 10.559], [4.013, 0.08, 6.054], [3.509, 3.388, 18.642], [3.524, 3.67, 10.639], [3.166, 3.956, 12.189], [9.98, 6.447, 5.252], [-0.016, 2.952, 11.707], [4.756, 4.007, 8.401], [0.694, 3.606, 14.166], [0.583, 4.335, 8.741], [7.372, 9.61, 9.749], [3.764, 7.591, 10.489], [0.914, 9.46, 8.991], [7.845, 2.907, 6.515], [2.511, 2.546, 12.709], [2.398, 9.952, 9.394], [8.814, 4.104, 5.993], [8.344, 1.584, 5.679], [6.611, 7.559, 8.311], [1.002, 4.284, 5.598], [5.262, 9.753, 6.67], [1.362, 9.98, 6.477], [8.335, 0.04, 6.202], [10.143, 5.045, 6.092], [0.88, 2.536, 12.944], [5.351, 8.254, 6.046], [9.911, 7.914, 15.13], [2.239, 6.03, 15.001], [2.798, 0.661, 8.305], [2.108, 5.13, 12.368], [8.181, 10.408, 10.925], [6.299, 2.474, 12.557], [9.176, 7.733, 5.89], [5.084, 4.227, 6.832], [10.095, 8.07, 7.187], [2.203, 3.553, 6.424], [0.196, 9.522, 7.542], [6.27, 3.27, 6.264], [4.989, 9.603, 8.257], [6.895, 1.202, 13.34], [9.394, 0.018, 7.457], [8.492, 1.371, 10.317], [4.637, 4.594, 9.908], [2.123, 1.965, 6.119], [6.037, 4.093, 12.505], [9.487, 9.77, 11.545], [5.936, 4.526, 10.91], [6.756, 10.362, 6.541], [8.835, 9.25, 5.273], [4.088, 6.123, 9.906], [3.105, 7.848, 11.926], [10.26, 2.956, 8.914], [2.582, 0.539, 6.706], [6.294, 7.138, 6.763], [3.04, 8.438, 9.315], [7.734, 7.048, 6.082], [7.029, 4.798, 13.523], [8.537, 3.989, 10.417], [9.888, 4.427, 11.209], [9.688, 5.421, 12.423], [4.496, 4.281, 13.052], [2.51, 10.445, 10.93], [10.331, 5.324, 7.695], [5.723, 0.494, 14.264], [0.514, 5.041, 10.18], [8.761, 2.682, 9.454], [8.197, 1.412, 14.241], [3.7, 4.014, 6.015], [6.089, 8.809, 9.214], [10.554, 1.648, 16.588], [1.805, 7.457, 20.821], [5.302, 0.774, 22.349], [0.054, 1.088, 20.522], [5.302, 3.581, 22.287], [4.566, 9.248, 15.982], [8.806, 2.207, 20.816], [6.413, 8.509, 14.913], [9.048, 10.315, 18.015], [1.802, 0.774, 22.344], [5.152, 0.677, 16.341], [0.697, 1.152, 13.741], [5.306, 8.834, 22.295], [5.306, 7.458, 20.825], [5.369, 7.57, 18.636], [3.484, 1.717, 16.087], [3.556, 10.123, 21.92], [0.111, 5.365, 18.167], [0.056, 10.125, 21.918], [4.992, 2.667, 18.588], [3.554, 1.089, 20.529], [8.805, 6.022, 22.346], [5.3, 6.021, 22.348], [7.059, 8.866, 20.344], [4.941, 6.171, 17.317], [0.054, 6.341, 20.526], [1.619, 2.248, 15.567], [3.29, 7.308, 16.855], [1.803, 6.021, 22.342], [3.554, 6.341, 20.526], [1.801, 3.582, 22.281], [7.054, 6.342, 20.533], [5.272, 8.374, 13.384], [3.548, 3.611, 20.331], [0.052, 4.87, 21.911], [8.834, 2.398, 18.806], [0.054, 8.862, 20.34], [1.409, 3.934, 16.541], [10.446, 3.471, 17.991], [3.551, 4.871, 21.912], [5.303, 2.207, 20.82], [0.366, 7.92, 16.551], [10.063, 6.059, 15.374], [7.056, 10.124, 21.924], [5.235, 10.244, 18.222], [1.803, 2.206, 20.813], [7.358, 9.288, 18.334], [1.808, 8.832, 22.29], [8.803, 3.583, 22.285], [0.05, 3.612, 20.328], [0.736, 5.692, 13.684], [1.45, 6.083, 16.916], [0.231, 9.027, 18.241], [6.902, 1.713, 16.735], [7.053, 3.615, 20.334], [7.055, 1.092, 20.535], [8.806, 8.834, 22.298], [1.92, 10.038, 17.931], [2.802, 9.782, 13.732], [7.053, 4.872, 21.917], [7.185, 3.202, 18.001], [3.563, 8.96, 18.098], [8.698, 7.866, 18.657], [8.809, 0.775, 22.346], [8.844, 0.674, 16.0], [1.73, 7.584, 18.741], [8.73, 3.824, 16.799], [3.502, 4.814, 17.885], [9.716, 9.612, 15.216], [3.563, 8.865, 20.339], [7.17, 9.748, 16.343], [8.806, 7.46, 20.826], [8.265, 7.613, 14.878], [6.448, 4.896, 17.267], [5.788, 6.779, 15.611], [4.339, 10.018, 12.312], [3.368, 7.851, 14.445], [7.024, 0.086, 12.13], [7.876, 5.37, 15.382], [0.434, 7.825, 13.792], [0.904, 9.698, 12.569], [2.063, 2.626, 18.686]]}, "run_times": ["melt and quench of 2 cells with the learned potential PET-MAD, 64 runs (154 atoms): 2,004 to 4,438 s each on 4 vCPUs (AMD EPYC, Intel Xeon).", "r²SCAN relaxation, 128 runs (154 atoms): 98 to 738 s each on 16 vCPUs (AMD EPYC, Intel Xeon).", "HSE06 single point, 4 runs (154 atoms): 364 to 607 s each on 16 vCPUs (AMD EPYC)."]}